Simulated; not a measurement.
{"formula": "Sc10Bi3Te3", "space_group": "P-62m", "property": "magnetic ground state among collinear orders", "method": {"name": "r²SCAN", "program": "dft", "known_error": "On metals with no moment on V to Ni or in an f shell in our tests, it told rightly whether a magnet has a net moment or is an antiferromagnet in 4 of 7, gave moments to 7 of 18 that have no magnetic order, and made weak magnets' moments several times too large. Its competing phases and elements may have used one too. Put on one zero, their energies agreed within 0.13 meV per atom in nine of ten, but about one magnetic run in fifty ended in another state."}, "notes": ["The moments are spins alone, and a site's is that within a sphere whose radius is about 0.4 of its atom's shortest bond.", "A label such as Sc3 counts that element's sites, in the structure's order.", "The values with spin–orbit coupling rest on a further run, with no atom moved and the spins started along c. All the others leave it out.", "r²SCAN can give a metal moments that are too large, or that the real one lacks, and can choose the wrong order."], "caution": "Some of these results are doubtful; see the notes after them.", "structure": {"cell": {"a": 8.587, "c": 5.899}, "sites": [["Sc", "3f", 0.2502, 0, 0], ["Sc", "3g", 0.7475, 0, 0.5], ["Sc", "4h", "1/3", "2/3", 0.2562], ["Bi", "3f", 0.6144, 0, 0], ["Te", "3g", 0.3807, 0, 0.5]], "relaxed_in": "r²SCAN", "starting_structure": "a calculated one from the Alexandria database"}, "values": {"magnetic_order": "antiferromagnetic", "kind_of_order_is_decided_in_this_method": true, "net_moment_μB_per_formula_unit": 0.0, "site_moments_μB": {"Sc3": [0.31, -0.31]}, "with_spin_orbit": {"sizes_of_spin_moments_μB": {"Sc": {"from": 0.0, "to": 0.31}}}, "without_it_on_the_same_k_points": {"sizes_of_spin_moments_μB": {"Sc": {"from": 0.0, "to": 0.31}}}, "list_of_orders": [{"order": "the ground state's order (spins opposed in all of the Sc3–Sc3 pairs at 3.01 Å, all at 4.95 Å and all at 5.74 Å)", "energy_meV_per_magnetic_atom": -9.3}, {"order": "spins opposed in all of the Sc3–Sc3 pairs at 3.01 Å, 2/3 at 4.95 Å and 2/3 at 5.74 Å", "energy_meV_per_magnetic_atom": -8.7}, {"order": "spins opposed in all of the Sc3–Sc3 pairs at 3.01 Å, 1/3 at 4.95 Å and 1/3 at 5.74 Å", "energy_meV_per_magnetic_atom": -6.8}, {"order": "spins opposed in all of the Sc3–Sc3 pairs at 3.01 Å, none at 4.95 Å and none at 5.74 Å", "energy_meV_per_magnetic_atom": -2.9}, {"order": "parallel spins", "energy_meV_per_magnetic_atom": 0}]}, "ground_state": {"method": "r²SCAN", "program": "dft", "energy_above_hull_meV_per_atom": 75}, "notes_on_the_results": {"notes": ["By their coarse meshes of k-points, the list's energies can be several meV off.", "Spins are parallel out to 2.88 Å, and opposed in all of the Sc3–Sc3 pairs at 3.02 Å. The pairs that Te bridges at over 140° are Sc–Te–Sc at 5.73 Å (141°), all opposed.", "This is the lowest state found from 18 collinear starts. The list's distances and energies, per magnetic atom, are from rougher runs with fewer k-points, on the structure relaxed from parallel spins. With the two compared states relaxed and with the full k-points, this state lies 10.1 meV per magnetic atom below parallel spins. The list leaves out further states, from −2.7 up. The atoms that count as magnetic here are 2/5 of the Sc."]}}